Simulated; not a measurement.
{"formula": "NaRhTeO6", "space_group": "P-31c", "property": "magnetic ground state among collinear orders", "method": {"name": "r²SCAN", "program": "dft", "known_error": "On oxides and halides that come out as metals without a U in our tests, it told rightly whether a magnet has a net moment or is an antiferromagnet in 25 of 44, and gave moments to 32 of 38 that have no magnetic order. Its competing phases and elements may have used any of our builds. Put on one zero, their energies agreed within 0.13 meV per atom in nine of ten, but about one magnetic run in fifty ended in another state."}, "notes": ["The moments are spins alone, and a site's is that within a sphere whose radius is about 0.4 of its atom's shortest bond. That holds only a third to three quarters of a 4d or 5d ion's spin.", "The values with spin–orbit coupling rest on a further run, with no atom moved and the spins started along c. All the others leave it out.", "Without a U, r²SCAN can turn an insulating oxide or halide with moments into a metal.", "The magnetic orders were compared without spin–orbit coupling, which is strong on Rh, and can change which is lowest.", "r²SCAN can give a metal moments that are too large, or that the real one lacks, and can choose the wrong order."], "caution": "Some of these results are doubtful; see the notes after them.", "structure": {"cell": {"a": 5.159, "c": 10.184}, "sites": [["Na", "2b", 0, 0, 0], ["Rh", "2c", "1/3", "2/3", 0.25], ["Te", "2d", "2/3", "1/3", 0.25], ["O", "12i", 0.0019, 0.3736, 0.6447]], "relaxed_in": "r²SCAN", "starting_structure": "a calculated one from the Alexandria database"}, "values": {"magnetic_order": "ferromagnetic", "kind_of_order_is_decided_in_this_method": false, "net_moment_μB_per_formula_unit": 2.0, "magnetisation_T": 0.2, "site_moments_μB": {"Rh": 0.86, "O": 0.14}, "spin_polarisation_at_fermi_level_percent": -100, "whole_band_gap_of_the_insulating_spin_eV": 2.95, "with_spin_orbit": {"sizes_of_spin_moments_μB": {"Rh": 0.85}, "net_spin_moment_μB_per_formula_unit": 1.99}, "without_it_on_the_same_k_points": {"sizes_of_spin_moments_μB": {"Rh": 0.86}, "net_spin_moment_μB_per_formula_unit": 2.0}, "list_of_orders": [{"order": "parallel spins", "energy_meV_per_magnetic_atom": 0}, {"order": "spins opposed in none of the Rh–Rh pairs at 5.16 Å and half at 5.90 Å", "energy_meV_per_magnetic_atom": 0.1}, {"order": "spins opposed in none of the Rh–Rh pairs at 5.16 Å and all at 5.90 Å", "energy_meV_per_magnetic_atom": 0.3}, {"order": "spins opposed in 2/3 of the Rh–Rh pairs at 5.16 Å and 2/3 at 5.90 Å", "energy_meV_per_magnetic_atom": 31}]}, "ground_state": {"method": "r²SCAN", "program": "dft", "energy_above_hull_meV_per_atom": 80}, "notes_on_the_results": {"notes": ["By their coarse meshes of k-points, the list's energies can be several meV off.", "The polarisation is averaged over about 0.1 eV, and is negative since it favours the minority spin.", "The magnetic order is undecided, since the lowest states are too close to rank with confidence. One of them has opposed spins and no net moment, and the values are for another.", "This is the lowest state found from nine collinear starts. The list's distances and energies, per Rh, are from rougher runs with fewer k-points, on the structure relaxed from parallel spins. The list leaves out further states, from +32 up.", "The Rh ions lie on a symmetry axis and, by a rough count from the net moment, may have their d level partly filled. Uniform strains that split it led to no clearly lower state, but no run started from a Jahn–Teller distortion that alternates from ion to ion. So r²SCAN could have missed a gap that needs such a distortion, or an order of the orbitals or charges.", "It is a half-metal, with its gap in the majority spin."]}}